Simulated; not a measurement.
{"fragment": "CH3", "formula": "CH3", "covered_by": "acac*, 4 in the cell, or 2.4 a nm²", "abbreviations": {"acac": "acetylacetonate, C5H7O2"}, "face": "NiAl(110)", "about": "Part of a network of reactions for the thermal atomic layer deposition of NiAl on itself. The slab was cut from the crystal at rev-vdW-DF2's lattice (a = 2.881 Å), and is 6.2 Å thick, with its lowest 50% of atoms held and Al and Ni outermost. In rev-vdW-DF2 it had the lowest surface energy of 8 endings of 5 low-index faces that aren't polar, each in its smallest cell, at chemical potentials midway between those of the film's equilibria with its two neighbouring solids. In rev-vdW-DF2's tests of this slab with Cl, CO and an adatom, a finer k-mesh than the energies' moved an energy of adsorption by up to 0.02 eV (1.2%), a wider cell (where the site was the same) by 0.01 eV (1.1%), and more held layers by 0.04 eV (2.9%), where the percentages are of those energies' mean size.", "method": "Plane-wave PAW DFT in our DFT code. rev-vdW-DF2 made the structures and vibrations, from starts that learned potentials proposed, and r²SCAN+rVV10, optB88-vdW and RPBE are single points on those structures. optB88-vdW is close kin to rev-vdW-DF2, so their agreement shows little. RPBE has no dispersion, so it binds large fragments too weakly, to the slab and to each other. A star marks what is adsorbed. Energies are electronic, with no zero-point energy unless they say so. PET-MAD ran with D3 dispersion. The slab is Al56Ni56, with its lowest 56 atoms held, in a cell of 1.64 nm² by 25 Å, with a dipole correction. Its k-mesh is 2×2 shifted for structures and 3×3 for energies, which are extrapolated from a Gaussian smearing of 0.2 eV. Each energy had a search for lower electronic states. rev-vdW-DF2's also tested for a magnet, and the other methods have spin only where it found one. In a bond or a structure the slab's atoms are marked (s) and the layer's (l), and z is from the slab's highest atom under the layer alone. Atoms count as bonded within 1.22 times the sum of their covalent radii plus 0.1 Å, and hollows of different stacking aren't told apart. Wavenumbers are with the slab held still, so by the reduced mass the stretch of a bond to one of its atoms is too low, by up to about half where that atom is much the lighter. The layer is held still too, so the stretch of a heavy atom's bond to one of its light atoms can be several times too low. The layer's copies are spectators, and whatever the equation names is added to them. Every structure has that same count, which stay whole on the slab but are arranged anew, and its energy is taken against the layer alone, as its own search arranged it, which needn't be the lowest way. What is added can squeeze the spectators into the rest of a small cell, which can cost more than on a wide face at this coverage. Only a metal atom that is added, bare or in a complex, may bond to spectators, and not if one of its ligands is their like. Any other bond to one counts as another species, and so as another step. Whether such a layer would form, or last at a process's temperature, isn't tested here.", "the_layer_alone_in_rev-vdW-DF2": {"copies_by_their_bonds": {"O to 1 Al (×2)": 4}}, "known_errors": ["Against 9 binding energies of H, O and small molecules on Ru, Rh and Ir, derived from measurements, the mean absolute error was 0.33 eV (29% of the mean size) in rev-vdW-DF2, 0.49 (43%) in r²SCAN+rVV10, 0.33 (29%) in optB88-vdW and 0.29 (25%) in RPBE. In rev-vdW-DF2, all of them were too strong. RPBE's error is mostly that of NH₃ and two alkanes, which it binds too weakly or not at all. In rev-vdW-DF2, 7 differences between them of over 0.2 eV (0.61 on average) were 25% off, and 100% had the right sign. So rev-vdW-DF2 missed our pass mark (0.2 eV and 25%, with differences under 50% off and 85% right in sign). Trends between faces are barely tested. No measured case had a halogen, a precursor or a large ligand, or was on Mo or a compound.", "That check is of clean faces. Among spectators only two values were checked, water's binding among O on Ru and CO's barrier to burning among O on Rh (with 0.44 of a layer, against the measured 0.5), and the mean absolute error was 0.18 eV (20% of the mean size) in rev-vdW-DF2, 0.33 (37%) in r²SCAN+rVV10, 0.18 (21%) in optB88-vdW and 0.27 (30%) in RPBE. These are too few for a pass.", "A lower arrangement may exist. A fragment that is no step's reactant has seldom had such a start.", "Of 161 random states and tops on covered faces, a search twice as long from another seed found one lower by over 0.1 eV for 29 (18%), by 1.12 eV at most, and only a higher one for 25. It found one for 1 of the 2 that had none.", "In 14 random cases with no spin in the narrower cells, VASP's r²SCAN+rVV10 gave the saddles' heights over their two ends within 0.008 eV of this program's on average (1.0% of their mean size), and 0.04 eV at worst."], "search": "The learned potential PET-MAD relaxed 70 starts, and then 32 changes to the lowest. Some were set aside, as a spectator broke up (10 starts); it bonded to a spectator (3 starts). Another learned potential relaxed the lowest again. DFT relaxed 4 of the proposed structures.", "reaction": "CH3(g) → CH3*", "its_energy_eV": {"covered": {"rev-vdW-DF2": -1.7, "r²SCAN+rVV10": -1.62, "optB88-vdW": -1.66, "RPBE": -0.96, "range": "0.74 eV, 50% of their mean size (0.08 eV without RPBE)", "signs": "agree"}, "clean": {"rev-vdW-DF2": -1.69, "r²SCAN+rVV10": -1.69, "optB88-vdW": -1.59, "RPBE": -1.12}}, "rise_from_the_clean_face_eV": {"rev-vdW-DF2": -0.01, "r²SCAN+rVV10": 0.07, "optB88-vdW": -0.07, "RPBE": 0.15, "range": "0.22 eV, of values near zero (0.14 eV without RPBE)", "signs": "differ"}, "in_rev-vdW-DF2": {"bonded": "C to 1 Al and 1 Ni", "bonded_on_the_clean_face": "C to 1 Al and 2 Ni", "bonds_to_the_slab_Å": {"C1–Ni(s)": [2.1], "C1–Al(s)": [2.4]}, "own_bonds_Å": {"C1–H2": 1.11, "C1–H3": 1.1, "C1–H4": 1.1}, "bader_charge_e": -0.49, "bader_charges_e": {"C1": -0.48, "H2": -0.04, "H3": -0.03, "H4": 0.06}, "work_function_eV": {"the_layer_alone": 3.18, "with_it": 3.13}, "wavenumbers_cm-1": "109 157 219 359 566 683 1190 1365 1378 2846 2917 3001", "to_the_nearest_spectators_Å": ["H4–O(l) 2.42", "H2–H(l) 2.45", "H3–H(l) 2.58"], "structure_Å": "C1 0.00 0.00 1.51; H2 -0.38 -0.98 1.89; H3 1.02 0.07 1.93; H4 -0.63 0.77 1.99; Al(s) -0.32 -1.56 -0.28; Ni(s) -0.34 0.85 -0.38; O(l) -2.82 1.78 1.79; H(l) -1.63 -1.65 3.88; H(l) 2.48 1.26 3.70"}, "notes": ["Some of the clean face's values are from a cell of another width."], "run_times": ["a search for a fragment's layers with the learned potential PET-MAD (224 atoms): 5,037 s on 16 vCPUs (AMD EPYC).", "anneals by molecular dynamics, and relaxations with a learned potential, and not DFT (168 atoms): 86 s on one shared H100.", "relaxations with a learned potential, and not DFT, 2 runs (168 to 172 atoms): 2 to 3 s each on one shared H100.", "rev-vdW-DF2 relaxation of a slab in our DFT code, 8 runs (168 to 172 atoms): 165 to 1,262 s each on 16 vCPUs (AMD EPYC, Intel Xeon).", "rev-vdW-DF2 single point on a slab in our DFT code, with a search for lower electronic states, 5 runs (168 to 172 atoms): 97 to 1,353 s each on 16 vCPUs (AMD EPYC, Intel Xeon).", "a search for a fragment's poses with the learned potential PET-MAD (116 atoms): 153 s on 16 vCPUs (AMD EPYC).", "a search for a fragment's poses among spectators with the learned potential PET-MAD (172 atoms): 1,314 s on 16 vCPUs (Intel Xeon).", "r²SCAN+rVV10 single point on a slab in our DFT code, with a search for lower electronic states, 2 runs (168 to 172 atoms): 263 to 484 s each on 16 vCPUs (AMD EPYC, Intel Xeon).", "optB88-vdW single point on a slab in our DFT code, with a search for lower electronic states, 2 runs (168 to 172 atoms): 88 to 328 s each on 16 vCPUs (AMD EPYC, Intel Xeon).", "RPBE single point on a slab in our DFT code, with a search for lower electronic states, 2 runs (168 to 172 atoms): 62 to 190 s each on 16 vCPUs (AMD EPYC, Intel Xeon).", "rev-vdW-DF2 force constants of an adsorbate by finite differences in our DFT code (172 atoms): 660 s on 16 vCPUs (AMD EPYC)."]}